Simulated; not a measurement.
{"formula": "HfGeO4", "space_group": "I4_1/a", "property": "the thermal expansion, the Grüneisen parameter, and the volume and bulk modulus when warm", "method": {"name": "quasi-harmonic phonons, starting from the crystal as relaxed in r²SCAN", "program": "The DFT code; the learned potential PET-OMAD; the learned potential PET-MAD; the learned potential PET-OMat", "settings": {"functional": "r2SCAN", "axes": false}, "run_in": "r²SCAN", "by_quantity": ["bulk modulus: r²SCAN, Reuss's bound at 300 K", "Grüneisen parameter: r²SCAN, quasi-harmonic to first order, at 300 K", "heat capacity: r²SCAN, quasi-harmonic to first order, at constant pressure, with the electrons' part, if any, at 300 K", "linear thermal expansion: r²SCAN, quasi-harmonic to first order, at 300 K; a mean over directions", "mean linear thermal expansion: r²SCAN, quasi-harmonic to first order; a mean over directions"], "in_general": "Phonons at a few wavevectors are calculated with the crystal pulled and pushed, after relaxing it in the chosen functional. Grüneisen's relation gives the expansion, at the volume of 0 K. Further anharmonicity and magnetic disorder are left out. For 50 simple crystals at 300 K, PBEsol and r²SCAN were typically 5–10% off measurement, and one time in ten a quarter off (Adachi, 2009; Corruccini and Gniewek, 1961; others). The DFT code gives the forces and stresses. Our own scripts take the compliance and the phonons by finite differences, and sum over the modes. Learned potentials, on structures that they relaxed, usually guide the choice of wavevectors and swelling.", "caveats": ["Learned potentials only chose its wavevectors and screened its stability.", "This first-order formula was chosen here over the full quasi-harmonic one because it matched measured expansions better, and this crystal may have been among those compared."]}, "caution": "Some of these results are doubtful; see the notes after them.", "structure": {"origin_choice": 2, "cell": {"a": 4.854, "c": 10.52}, "sites": [["Hf", "4a", 0, 0.25, 0.125], ["Ge", "4b", 0, 0.25, 0.625], ["O", "16f", 0.1725, 0.0183, 0.2933]], "relaxed_in": "r²SCAN", "starting_structure": "a measured one from the Crystallography Open Database"}, "values": {"mean_linear_thermal_expansion_at_300_K_by_r²SCAN_in_10⁻⁶/K": 4.7, "mean_linear_thermal_expansion_from_300_to_1000_K_by_r²SCAN_in_10⁻⁶/K": 6.0, "mean_Grüneisen_parameter_at_300_K_by_r²SCAN": 1.13, "thermal_pressure_coefficient_at_300_K_by_r²SCAN_in_MPa/K": 3.24, "Reuss_bulk_modulus_at_300_K_by_r²SCAN_in_GPa": "227.1 (and 235.5 at 0 K without vibrations)", "heat_capacity_at_constant_pressure_at_300_K_by_r²SCAN_in_J/(K·mol_of_atoms)": 18.0, "volume_at_300_K_with_vibrations_by_r²SCAN_in_Å³_per_atom": "10.42 (and 10.33 without them)", "mean_linear_thermal_expansion_at_300_K_in_the_full_quasi-harmonic_approximation_by_r²SCAN_in_10⁻⁶/K": 4.8, "share_of_the_positive_part_of_the_expansion_at_300_K_that_modes_with_a_negative_Grüneisen_parameter_cancel_by_r²SCAN_in_%": 0}, "notes_on_the_results": {"notes": ["Thermal expansion, quasi-harmonic to first order, in the DFT code with r²SCAN. The phonons are frozen waves at one special wavevector, in a supercell of 24 atoms, with the crystal pulled and pushed by up to 0.8%. The wavevectors were chosen by the learned potentials PET-OMAD and PET-MAD, which give 5.2 and 4.8 × 10⁻⁶/K for the mean coefficient, on structures that the potentials relaxed and DFT didn't. In our tests such a set typically missed a denser one's mean coefficient by 1%, and one time in ten by 4%.", "At 300 K the mean linear coefficient is 4.7 × 10⁻⁶/K. The mean coefficient is 1.6 at 100 K, 3.5 at 200 K, 5.4 at 400 K, 5.8 at 500 K, 6.3 at 700 K, 6.5 at 1000 K and 6.6 at 1300 K, and averages 6.0 from 300 to 1000 K. The modes and the stiffness are kept as at 0 K, so a real crystal's coefficient usually rises further when hot.", "At 300 K the coefficient is the mean Grüneisen parameter, 1.13, times the heat capacity, 2.86 J/(K cm³), over three times the bulk modulus, 229.3 GPa by Reuss's bound, all at the volume that zero-point motion gives at 0 K. The first two multiply to the thermal pressure coefficient, by which the pressure rises at fixed volume: 3.24 MPa/K. The full quasi-harmonic approximation, which lets the crystal soften as it swells and here, as a simplification, takes each frequency as a straight line in the strain, gives 4.8 × 10⁻⁶/K, and in insulators tends to overshoot.", "The lowest third of the modes, at 178 cm⁻¹ on average and with 44% of their kinetic energy on Hf, have a Grüneisen parameter of 1.03, and add 1.9 × 10⁻⁶/K to the mean coefficient. For the middle third (374 cm⁻¹, 83% on O) those are 1.17 and 1.7, and for the highest (678 cm⁻¹, 92% on O) 1.28 and 1.1. In our test, a finer set of wavevectors typically moved such a parameter by under 0.1, but by up to 0.4, and a frequency by up to 6%. No mode at these wavevectors has a negative Grüneisen parameter.", "Zero-point motion changes the static crystal's volume by +0.62%, and warming to 300 K by a further +0.22%, which makes 10.42 Å³ per atom. That takes the bulk modulus from the static crystal's 235.5 GPa to 227.1. The heat capacity at 300 K is 17.9 J/(K·mol of atoms) at constant volume, and 18.0 at constant pressure.", "The calculated modes' frequencies follow, in cm⁻¹ at the volume of 0 K, with each one's Grüneisen parameter under an even pressure in brackets. At q = (1/2, 1/2, 0): 2 × 108 (1.46), 2 × 119 (1.34), 2 × 147 (1.03), 2 × 189 (1.03), 2 × 236 (0.31), 2 × 267 (0.95), 2 × 269 (1.26), 2 × 288 (0.32), 2 × 364 (1.21), 2 × 384 (1.00), 2 × 440 (1.82), 2 × 498 (1.62), 2 × 529 (1.22), 2 × 551 (1.23), 2 × 683 (1.43), 2 × 715 (1.37), 2 × 791 (1.19), 2 × 799 (1.22). Here q is in the reciprocal axes of the conventional cell.", "In DFT the crystal is stable at the wavevectors that were calculated, near the volume that zero-point motion gives it, and hasn't been tested elsewhere. It is stable throughout the zone in the learned potentials PET-OMAD, PET-MAD and PET-OMat, on structures that the potentials relaxed and DFT didn't. Left out are defects, melting and other changes of phase, and any anharmonicity beyond the modes' shift with strain."], "on_the_method": {"caveats": ["The wavevectors were chosen by the learned potentials PET-OMAD and PET-MAD, which give 5.2 and 4.8 × 10⁻⁶/K for the mean coefficient, on structures that the potentials relaxed and DFT didn't. In our tests such a set typically missed a denser one's mean coefficient by 1%, and one time in ten by 4%.", "For the middle third (374 cm⁻¹, 83% on O) those are 1.17 and 1.7, and for the highest (678 cm⁻¹, 92% on O) 1.28 and 1.1. In our test, a finer set of wavevectors typically moved such a parameter by under 0.1, but by up to 0.4, and a frequency by up to 6%."]}}, "run_times": {"this_calculation": ["The learned potential PET-OMAD, relaxation, and quasi-harmonic phonons in supercells (12-atom unit cell): 46 s on 4 vCPUs (AMD EPYC).", "The learned potential PET-MAD, relaxation, and quasi-harmonic phonons in supercells (12-atom unit cell): 60 s on 4 vCPUs (AMD EPYC).", "The learned potential PET-OMat, relaxation, and quasi-harmonic phonons in supercells (12-atom unit cell): 46 s on 4 vCPUs (AMD EPYC).", "r²SCAN single point, 32 runs: from 7 s (12 atoms, 200 k-points) to 33 s (24 atoms, 48 k-points) on 4 vCPUs (AMD EPYC), summing to 9.9 min.", "Together these used 50 vCPU-minutes."]}}